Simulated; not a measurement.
{"formula": "Cd2SeS", "space_group": "P-4m2", "property": "point defect", "of": {"defect": "interstitial H"}, "method": {"name": "DD-RSH-CAM supercell at one k-point, with the atoms held where r²SCAN+rVV10 left them after a search in PBEsol, and corrected for its size", "program": "VASP 6.6.1, with our DFT code for the band gap and the permittivities, and pydefect 0.10.1 for the correction", "known_error": "Hydrogen's levels were 0.13 eV from measured ones on average in eight semiconductors."}, "notes": ["Charges from +1 to −1 were calculated, in a supercell of 48 atoms whose images lie 11.2 Å apart. There, at one mean-value k-point, away from Γ, VASP relaxed eleven defect structures with PBEsol, and then, with r²SCAN+rVV10, the best at each charge that the defect held. A relaxation stops, often at its first step in the second functional, once it is predicted to gain under 4 meV more in the first or 8 meV in the second, and that gain is counted. One that runs out of steps may have up to 50 meV left. The size correction (after Kumagai and Oba) uses a static permittivity of 9.4.", "Only its likeliest places were calculated, so a lower one may have been missed. Only the nearest neighbours are listed, so longer bonds may be left out.", "The remaining notes are on the crystal's structure and ground state.", "The gap in r²SCAN+rVV10 is typically 20 to 30% too narrow, by our tests."], "caution": "Some of these results are doubtful; see the notes after them.", "values": {"host_band_gap_eV": 2.27, "stable_charges": [1, -1], "further_charges_may_be_stable": true, "transition_levels": [{"charges": "+1/-1", "above_valence_band_eV": 2.22, "below_conduction_band_eV": 0.04}]}, "structure": {"cell": {"a": 4.226, "c": 5.973}, "sites": [["Cd", "2g", 0, 0.5, 0.2621], ["Se", "1a", 0, 0, 0], ["S", "1c", 0.5, 0.5, 0.5]], "relaxed_in": "r²SCAN+rVV10", "starting_structure": "a calculated one from the Open Quantum Materials Database"}, "ground_state": {"method": "r²SCAN+rVV10", "program": "our DFT code", "energy_above_hull_meV_per_atom": 7, "magnetic_order": "none"}, "notes_on_the_results": {"notes": ["VASP then ran DD-RSH-CAM on three of the defect's structures and on the perfect cell, with the atoms held. Those are the states that were stable in r²SCAN or might become so, and the hybrid hasn't tested any other charge. The valence-band top is the perfect cell's highest level, moved by r²SCAN's step from its k-point to the true top, and the gap of 2.3 eV is DD-RSH-CAM's by our DFT code. DD-RSH-CAM's share of exact exchange falls from 100% at short range to 17% at long range, which is the inverse of the crystal's electronic permittivity, and is half way between at 0.4 Å.", "As the Fermi level rises through the gap, the defect's charge goes from +1 to −1. (+1/−1) lies 2.22 eV above the valence-band top and 0.04 eV below the conduction-band bottom. It takes more than one electron at once, but there the charge 0 lies 0.02 eV higher by a hydrogen-like estimate, so near that a negative U isn't shown.", "Counting from the valence-band top, the study from r²SCAN+rVV10's energies, in HSE06's gap of 1.8 eV, has (+1/−1) at 1.67 eV. That puts (+1/−1) 0.09 eV below HSE06's conduction-band bottom.", "At a charge of +1, it has 1 S at 1.35 Å, and one Cd atom has moved 0.9 Å away from it. At a charge of −1, it has 4 Cd at 2.09 to 2.40 Å.", "The level (+1/−1) lies so near the conduction-band bottom that the charge −1 may not be stable."]}, "run_times": {"this_property": ["Our DFT code, r²SCAN DFPT permittivity and Born charges with their ground state (4 atoms, 216 k-points, 1,000-point k-mesh for the density and further k-points of its own for the field's response): 80 s on 4 vCPUs (AMD EPYC).", "Our DFT code, RPA@r²SCAN dielectric matrix at one q-point with its ground state (4 atoms, 4 k-points, 957 empty bands, 150 eV screening cutoff): 12 s on 16 vCPUs (Intel Xeon).", "Our DFT code, DD-RSH-CAM single point (4 atoms, 245 k-points): 61 s on 16 vCPUs (Intel Xeon).", "Our DFT code, DD-RSH-CAM's screened stand-in single point with band energies (4 atoms, 245 k-points, bands at 1 k-point): 75 s on 16 vCPUs (Intel Xeon).", "Our DFT code, r²SCAN single point, 2 runs (4 atoms): 4 s (96 k-points) and 8 s (392 k-points) on 4 vCPUs (AMD EPYC).", "Our DFT code, r²SCAN single point with band energies, 2 runs (4 atoms, 96 k-points): 6 s (bands at 3 k-points) and 7 s (bands at 78 k-points) on 4 vCPUs (AMD EPYC).", "Our DFT code, HSE06 single point with band energies (4 atoms, 245 k-points, bands at 1 k-point): 75 s on 16 vCPUs (Intel Xeon).", "Our DFT code, r²SCAN single point with band energies (4 atoms, 245 k-points, bands at 4 k-points): 10 s on 4 vCPUs (Intel Xeon).", "Our DFT code, r²SCAN DFPT Γ-point phonons, permittivity and Born charges with their ground state (4 atoms, 216 k-points, 1,000-point k-mesh for the density and further k-points of its own for the field's response): 3.3 min on 4 vCPUs (Intel Xeon).", "pydefect, finite-size charge corrections, 13 runs: 2 to 3 s each on 4 vCPUs (AMD EPYC), summing to 29 s.", "Its runs, timed or not, include those on the perfect crystal, and the semilocal search for the defect's structures."]}}